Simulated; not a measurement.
{"formula": "Ba5Ir2O9", "space_group": "P321", "property": "refractive index and optical absorption", "method": {"name": "r²SCAN by independent particles, moved to HSE06's gap, without excitons, local fields, phonons or spin–orbit coupling", "program": "dft", "known_error": "In our tests on 54 crystals with direct gaps over 1.2 eV, it missed the refractive index measured below the gap by 3% on average, while Abbe numbers were about a quarter too high, and absorption near the edge was often only half the measured."}, "notes": ["The onsets share the error of HSE06's gap. We have no test on such crystals, and in our tests on nine compounds of Pd, Pt or Ir without moments, none an oxide, fluoride or chloride, HSE06 missed the measured gap by 0.3 eV on average, either way."], "caution": "Some of these results are doubtful; see the notes after them.", "structure": {"cell": {"a": 10.173, "c": 8.882}, "sites": [["Ba", "1a", 0, 0, 0], ["Ba", "2d", "1/3", "2/3", 0.2463], ["Ba", "3e", 0.6342, 0, 0], ["Ba", "3f", 0.6717, 0, 0.5], ["Ba", "6g", 0.0335, 0.3371, 0.7351], ["Ir", "2c", 0, 0, 0.3598], ["Ir", "2d", "1/3", "2/3", 0.6052], ["Ir", "2d", "1/3", "2/3", 0.8854], ["O", "3f", 0.1596, 0, 0.5], ["O", "6g", 0.0076, 0.8402, 0.2272], ["O", "6g", 0.1604, 0.6503, 0.7455], ["O", "6g", 0.1802, 0.4966, 0.0182], ["O", "6g", 0.1816, 0.5028, 0.4724]], "relaxed_in": "r²SCAN", "starting_structure": "a guess, made by putting other elements into another crystal's structure, and relaxing or resizing it with learned potentials"}, "values": {"refractive_index_at_long_wavelengths": 2.29, "electronic_permittivity": 5.24, "refractive_index_at_589_nm": 2.38, "refractive_index_at_589_nm_by_polarisation": {"across c": 2.06, "along c": 2.9}, "birefringence_at_long_wavelengths": 0.414, "birefringence_at_589_nm": 0.837, "abbe_number": null, "onset_of_direct_absorption_at_1_per_μm_eV": 1.68, "onset_above_band_gap_eV": 0.2, "onset_of_direct_absorption_at_10_per_μm_eV": 2.58, "direct_absorption_at_589_nm_per_μm": 3.0, "efficiency_of_an_ideal_solar_cell_0.5_μm_thick_by_direct_absorption_percent": 24.4}, "ground_state": {"method": "r²SCAN", "program": "dft", "energy_above_hull_meV_per_atom": 0, "magnetic_order": "none"}, "notes_on_the_results": {"notes": ["Every transition is moved up by 1.04 eV, which makes the least direct gap 1.53 eV, as in HSE06. The band gap in HSE06 is 1.48 eV, and without phonons nothing is absorbed between the two.", "The transition across r²SCAN's least direct gap, at L, is forbidden or nearly so: its Kane energy 2|p|²/m is under 0.01 eV. The first transition at that point whose mean Kane energy is 1 eV or more lies 1.15 eV higher.", "Some polarisation reaches 1 per μm at 1.59 eV, and at 1.71 eV all of them do, a spread of 0.12 eV. By axis, it is first reached at 1.59 eV across c and 1.71 eV along c. In between, the strongest absorption falls back to 0.99 per μm, at 1.64 eV.", "Up to 9 eV, the mean ε₂, smoothed, has 6 peaks, of which the lowest in energy and the most prominent are 1.0 at 1.9 eV, 5.6 at 2.8 eV, 5.1 at 6.5 eV and 7.1 at 7.7 eV.", "Light of 589 nm lies above the direct gap, so the index there is the real part of a complex one, which we haven't tested and which can change fast with the wavelength. The mean index rises by 0.4934 from 656 to 486 nm, for an Abbe number of 2.8, which doesn't count, since the crystal absorbs at or near those wavelengths.", "Sunlight (AM1.5G) offers 29.7 mA/cm² above the band gap of 1.48 eV, of which a film 500 nm thick on a mirror, with no reflection at its front, absorbs 22.6 by direct transitions. With only the radiative loss of a perfect absorber with that gap, a film's efficiency would be 24.4%. That is as uncertain as the absorption near the edge.", "The shift exceeds the gap that it corrects, so the strength of the absorption near the edge is uncertain. If p, d or f levels of Ir form a band edge, spin–orbit coupling mixes them, which can brighten a weak or forbidden transition, though not one that parity forbids, and can shrink the spread between polarisations.", "Spin–orbit coupling, which is left out, widens the band gap by 0.06 eV, but hardly changes the least direct one.", "The remaining notes are on the crystal's structure and ground state.", "The ground state's band edges weren't searched for again with spin–orbit coupling, so its gap with that may be too wide.", "In r²SCAN, a gap as narrow as this crystal's is often half the real one, or less."]}, "run_times": {"this_property": ["HSE06 single point with band energies (48 atoms, 3×3×3 k-mesh, bands at 4 k-points): 2.3 min on 32 vCPUs (AMD EPYC).", "r²SCAN single point with independent-particle optics, 2 runs (48 atoms, 48 k-points): 89 s (1 k-point for the optics, 161 empty bands) and 52 min (266 empty bands) on 16 vCPUs (AMD EPYC).", "Together these used 15 vCPU-hours."]}}